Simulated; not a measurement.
{"formula": "FrFeP", "space_group": "C2/m", "property": "relaxed structure and formation energy", "method": {"name": "r²SCAN+rVV10", "program": "dft", "known_error": "On layered crystals in our tests, it missed measured formation enthalpies by 0.08 eV per atom and volumes by 1.9% on average."}, "notes": ["DFT took every step of the relaxation. No distortion of lower symmetry was looked for, except any that an order of spins or orbitals brings, so the crystal may be unstable against one.", "The values with spin–orbit coupling rest on a further run, with no atom moved and the spins started along c. All the others leave it out.", "The hull is built from a list of measured and predicted phases of these elements, in the same method. Most of those were relaxed by a learned potential and then loosely by DFT, which in a few left the potential's cell as it was.", "The states at the Fermi level are averaged over about 0.1 eV.", "Nearly all the compounds of Fr from which the hull is built are copies of like elements' compounds, so a missing competing phase is likelier than usual.", "r²SCAN puts the magnetic metals Cr, Fe and Co too low in energy beside many of their compounds, so one that has been made can seem unstable, most of all where that element is among its competing phases. In our tests, the formation energies of CoSb, Co₂P, Zr₂Co, HfCo₂, FeGe, FeSi and Cr₃Si lay about 0.1 to 0.2 eV per atom above measured ones, but those of Pt's alloys with Cr or Fe (CrPt₃, FePt, FePt₃ and Fe₃Pt) lay about as far below.", "Francium has no stable isotope, so this crystal is radioactive.", "In square sheets of Fe in tetrahedra, r²SCAN gives moments that are too large, and often a gap. Real crystals with such sheets are mostly metals, with smaller moments or, as in FeSe and LiFeAs, no magnetic order.", "r²SCAN+rVV10 can give a metal moments that are too large, or that the real one lacks, and can choose the wrong order."], "caution": "Some of these results are doubtful; see the notes after them.", "structure": {"cell": {"a": 5.473, "b": 5.696, "c": 12.587, "beta": 102.17}, "sites": [["Fr", "4i", 0.1141, 0, 0.7198], ["Fe", "4g", 0, 0.25, 0], ["P", "4i", 0.2984, 0, 0.0997]], "relaxed_in": "r²SCAN+rVV10", "before_relaxation": {"source": "a guess, made by putting other elements into a known structure and scaling its cell", "space_group": "P-1", "cell": {"a": 4.027, "b": 4.028, "c": 11.33, "alpha": 88.75, "beta": 88.51, "gamma": 80.07}, "sites": [["Fr", "2i", 0.2278, 0.3042, 0.2271], ["Fe", "2i", 0.2061, 0.7054, 0.5], ["P", "2i", 0.3023, 0.1889, 0.5746]]}}, "values": {"formation_energy_eV_per_atom": -0.386, "energy_above_hull_meV_per_atom": 5, "band_gap_eV": 0.0, "states_at_fermi_level_per_eV_per_atom": 0.57, "unenhanced_sommerfeld_coefficient_mJ_per_K2_per_mol_of_atoms": 1.33, "density_g_per_cm3": 5.36, "volume_Å3_per_atom": 31.97, "magnetic_order": "antiferromagnetic", "kind_of_order_is_decided_in_this_method": true, "net_moment_μB_per_formula_unit": 0.0, "formation_energy_with_spin_orbit_eV_per_atom": -0.391, "band_gap_with_spin_orbit_eV": 0.0, "states_at_fermi_level_with_spin_orbit_per_eV_per_atom": 0.57, "dimensions_of_bonding": 2, "is_polar": false, "nearest_neighbours_Å": {"Fe–P": 2.32, "Fr–P": 3.52}, "neighbours": {"Fr": "4 P (2 at 3.52 and 2 at 3.61 Å) [FrP₄, all to one side, with angles of 67, 102 and 104°]", "Fe": "4 P at 2.32 Å and 4 Fe (2 at 2.74 and 2 at 2.85 Å) [FeP₄ tetrahedron, angles 104 to 116°]", "P": "4 Fe at 2.32 Å and 4 Fr (2 at 3.52 and 2 at 3.61 Å) [PFe₄Fr₄ square antiprism]"}, "shortest_distances_of_other_pairs_Å": {"Fr–Fr": 3.95, "Fr–Fe": 3.97}, "lowest_mixture_of_other_formulas": [{"formula": "FrFe2P2", "space_group": "I4/mmm", "share_of_atoms": 0.833, "formation_energy_eV_per_atom": -0.469, "structure_is_by_analogy": true}, {"formula": "Fr", "share_of_atoms": 0.167}], "energy_above_that_mixture_meV_per_atom": 5}, "notes_on_the_results": {"notes": ["The crystal's relaxation began in space group P-1 with 6 atoms in the primitive cell, and ended within 0.03 Å of the higher symmetry of space group C2/m.", "Through its 4 P, Fe shares edges with 4 Fe, and corners with 4 Fe (Fe–P–Fe 116°). That count leaves out Fr.", "The strongest bonds, judged by their lengths, form layers, and the shortest contact between those is Fr–Fr at 5.41 Å.", "The formation energy is relative to bcc Fr (a calculated form, as the solid has never been made), ferromagnetic bcc Fe and black P (measured enthalpies usually start from red P or else from white P, which lies higher).", "Another structure of this formula, one built by analogy in space group P4/nmm, is level with the crystal, and has nearly the same volume.", "In its magnetic order, a distortion shifts atoms by up to 0.03 Å, which is averaged out in the structure that is given."]}, "run_times": {"relaxation_and_ground_state": ["r²SCAN+rVV10 single point, 2 runs (6 atoms, spin-polarised): 80 s (50 k-points) and 2.5 min (60 k-points) on 4 vCPUs (Intel Xeon).", "r²SCAN+rVV10 single point, 43 runs (light settings): from 15 s (6 atoms, 210 k-points, spin-polarised) to 16 min (24 atoms, 64 k-points, spin-polarised) on 16 vCPUs, summing to 66 min.", "r²SCAN+rVV10 relaxation, 15 runs: from 76 s (12 atoms, 252 k-points, spin-polarised, 2 steps) to 66 min (24 atoms, 60 k-points, spin-polarised, 19 steps) on 16 vCPUs, summing to 3.1 h.", "r²SCAN+rVV10 relaxation, 2 runs (spin-polarised): 35 min (6 atoms, 240 k-points, 20 steps) and 46 min (12 atoms, 112 k-points, 22 steps) on 32 vCPUs (Intel Xeon).", "r²SCAN+rVV10 relaxation, with its SCF unconverged, 2 runs (spin-polarised): 2.8 min (6 atoms, 240 k-points, 1 step) and 6.0 min (12 atoms, 112 k-points, 2 steps) on 16 vCPUs (Intel Xeon).", "r²SCAN+rVV10 single point with band energies (24 atoms, 128 k-points, bands at 186 k-points, spin-polarised): 17 min on 16 vCPUs (Intel Xeon).", "r²SCAN+rVV10 single point with density of states (24 atoms, 30 k-points, 240-point k-mesh for the density of states, spin-polarised): 4.9 min on 16 vCPUs (Intel Xeon).", "r²SCAN+rVV10+SOC single point with density of states (24 atoms, 30 k-points, 240-point k-mesh for the density of states): 80 min on 16 vCPUs (Intel Xeon).", "Together these used 140 vCPU-hours."]}}